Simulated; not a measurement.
{"material": "amorphous SiO₂/largely crystalline HfO₂ with an oxide layer of 75% Sr and 25% Mg", "family": "dipole layers between amorphous silica and largely crystalline hafnia", "design": {"dopant": "Mg", "codopant": "Sr", "share": 75}, "added_cations_1e14_per_cm2": {"Mg": 1.81, "Sr": 5.44}, "method": "Learned potentials made this structure. NEP89 quenched the two films, and PET-MAD relaxed them, and then, with every mass set to 25 u, melted the middle of the stack at 5000 K, held it at 3200 K for 4.5 ps, cooled it to 1400 K in 9 ps and then to 100 K, and relaxed it. r²SCAN at 500 eV (PAW, Γ point, dipole correction) then relaxed it for up to 12 steps, towards 0.12 eV/Å. Atoms tagged 0 stayed where the potentials put them, and those tagged 2 moved as one body. The undoped stacks' and crystalline oxides' values were calculated beforehand in the DFT code, with the same PAW files. A threshold shift is the vacuum step of a blank, which is the same stack with a layer of HfO₂, less this stack's.", "check_against_measurements": "This method missed its check: for six elements, differences between mean shifts were 0.32 V off, where 0.25 was allowed and predicting no change gives 0.44. That supports a large change's direction, and not its size. The other quantities are unchecked. Measured with Sr alone, in other stacks: the most negative of five caps of unknown dose (Kirsch et al., Applied Physics Letters, 2008), whose shifts were 0.25 to 0.6 V in size (Sivasubramani et al., VLSI Symposium 2007).", "limits": "There is no silicon channel, gate metal or fixed charge, and the layer was put at the interface by hand. The potentials have no explicit long-range electrostatics. PET-MAD's energies favour large dipoles more than r²SCAN's do, so it probably exaggerates differences between layers. The slab's free faces can set its gap. The melt's height is fixed by an assumed volume for each oxide, which the added thickness mostly repeats.", "note": "This is one small glass. Its step scatters from glass to glass by 0.6 to 1.2 V, depending on the layer, so only the mean of many is a prediction. A state's shares are as the DFT code divides it among the atoms, and another division would give other shares.", "zero_of_the_shifts": "The blank only adds HfO₂ to HfO₂, which should shift nothing, yet its vacuum step lies 0.26 ± 0.05 V from that of the stack with no layer, for an unknown cause. So the zero of these shifts is unsure by about that much, and those from the blank were mostly more negative than the measured ones.", "threshold_shift_of_all_cells_V": {"mean": -1.016, "standard_error": 0.078, "cells": 127, "mean_from_the_stack_with_no_layer": -0.744}, "r2SCAN": {"vacuum_step_hafnia_less_silica_eV": -1.312, "slab_gap_eV": 4.212, "highest_filled_state_shares": {"O": 0.94, "Si": 0.05, "Hf": 0.0, "Sr": 0.01, "Mg": 0.0}, "lowest_empty_state_shares": {"O": 0.42, "Si": 0.0, "Hf": 0.57, "Sr": 0.01, "Mg": 0.0}, "threshold_shift_V": -0.281, "largest_force_left_eV_per_angstrom": 0.11, "dopants": {"Mg": {"effective_coordination_number": 3.92, "oxygen_bond_angstrom": 1.931, "share_of_its_oxygens_on_Si": 0.5, "share_of_its_oxygens_on_Hf": 0.5}, "Sr": {"effective_coordination_number": 5.4, "oxygen_bond_angstrom": 2.539, "share_of_its_oxygens_on_Si": 0.59, "share_of_its_oxygens_on_Hf": 0.44}}, "Si_O_Si_bridges": 43, "oxygens_on_one_Si": 10, "O_O_bonds": 0}, "structure_from_the_learned_potentials": {"cell_angstrom": [10.5, 10.5, 28.0], "elements": "O O O Si O Si O Si O O O Si Si O Si O Si O O Si O O O Si Si O O O Si Si O Si O Si O Si O Si O Si O O Si O Si O O O O Si O O O O O O O O O O Si O Si O Si O O O O O Si O O O O O Hf O Hf Hf Hf Hf O O O O Hf O O Hf O O Hf O O Hf O O Hf O O O Hf O O O O Hf O Hf Hf O O O Hf O Hf O Hf O Hf O O Hf O O O O O O O O O O Hf Hf O Hf O Hf O O Hf O O Sr O Sr Sr O O O Sr Mg O O Mg Sr O Sr", "tags": "0001011001011100000101101101110001101010100110110100101011000011010100011111211122112121222222122211211121212212221112121112222121121121221221121111111111111111", "positions_angstrom": [[5.747, 2.725, 7.383], [1.735, 3.892, 5.414], [0.318, 4.396, 7.561], [6.501, 2.791, 8.85], [6.294, 5.914, 7.243], [4.837, 2.791, 11.521], [1.787, 4.15, 9.677], [0.259, 4.372, 5.933], [9.318, 0.576, 5.152], [6.946, 8.315, 11.605], [5.131, 6.697, 5.147], [1.165, 9.582, 11.538], [0.482, 4.978, 9.077], [0.746, 2.571, 11.539], [8.843, 1.992, 5.813], [10.344, 5.91, 5.53], [7.461, 5.685, 8.345], [9.013, 8.357, 5.792], [1.593, 8.544, 7.516], [5.308, 8.407, 11.31], [6.5, 4.325, 5.192], [5.389, 8.998, 9.772], [8.746, 1.922, 12.109], [5.953, 2.95, 5.794], [1.496, 8.025, 9.045], [5.138, 6.777, 11.388], [3.918, 0.04, 8.379], [9.783, 4.897, 10.086], [6.826, 6.63, 11.31], [4.145, 8.95, 8.709], [9.634, 3.344, 5.323], [9.035, 6.769, 5.994], [1.346, 0.962, 8.185], [1.813, 3.794, 11.244], [3.325, 0.414, 14.01], [6.416, 5.857, 5.614], [0.631, 8.94, 10.093], [2.049, 9.017, 6.034], [7.083, 1.374, 9.186], [10.226, 0.905, 8.216], [7.222, 6.493, 9.738], [4.352, 7.884, 7.486], [3.193, 3.701, 6.142], [1.024, 6.529, 8.977], [6.259, 3.17, 14.297], [0.735, 9.336, 5.176], [3.002, 8.26, 9.636], [5.5, 3.503, 12.842], [9.304, 1.963, 7.382], [3.719, 0.17, 12.473], [8.743, 6.346, 7.567], [9.842, 10.011, 7.489], [7.447, 5.806, 12.46], [4.4, 3.028, 5.229], [4.482, 9.21, 12.387], [3.531, 5.275, 6.623], [5.476, 3.219, 10.109], [3.308, 3.322, 11.664], [7.236, 1.981, 5.478], [2.794, 10.474, 6.141], [9.833, 9.723, 5.889], [7.792, 6.409, 5.039], [10.052, 1.475, 11.366], [5.507, 4.157, 15.4], [3.943, 6.858, 6.249], [9.832, 1.039, 9.772], [7.516, 4.09, 8.662], [10.435, 0.028, 12.016], [2.828, 7.73, 5.436], [3.059, 2.506, 7.264], [2.815, 0.906, 7.494], [2.468, 0.062, 11.424], [1.094, 5.124, 17.798], [9.434, 0.051, 18.693], [7.54, 7.728, 17.148], [7.628, 2.491, 17.281], [0.542, 5.434, 22.531], [4.01, 2.343, 17.08], [2.283, 3.548, 17.306], [9.18, 9.073, 17.298], [2.294, 8.098, 21.426], [7.541, 5.435, 22.531], [9.251, 2.514, 19.362], [5.783, 0.028, 19.086], [7.543, 6.687, 20.947], [4.367, 10.299, 16.959], [9.292, 8.098, 21.429], [7.457, 10.284, 17.108], [7.54, 3.963, 21.143], [5.789, 2.847, 21.433], [0.541, 9.213, 21.143], [9.29, 4.287, 22.958], [7.543, 0.182, 22.537], [7.54, 1.436, 20.955], [9.691, 4.468, 15.938], [0.542, 0.182, 22.537], [5.796, 9.535, 22.958], [2.292, 4.285, 22.96], [0.608, 1.21, 18.903], [4.545, 7.571, 17.116], [7.544, 9.216, 21.14], [5.848, 7.876, 19.308], [9.196, 3.816, 17.689], [4.794, 1.191, 11.79], [5.787, 1.479, 22.909], [10.039, 6.238, 14.093], [2.29, 6.727, 22.898], [0.438, 6.687, 18.847], [5.792, 6.73, 22.901], [4.04, 5.434, 22.529], [7.548, 1.153, 18.783], [4.038, 3.961, 21.141], [9.29, 9.534, 22.961], [9.293, 1.477, 22.909], [4.135, 6.593, 18.75], [9.27, 7.913, 19.241], [5.696, 3.902, 17.604], [2.289, 1.475, 22.912], [0.707, 5.79, 15.668], [5.789, 4.289, 22.955], [5.82, 9.071, 17.605], [0.458, 2.444, 17.331], [5.808, 5.354, 19.088], [2.29, 2.844, 21.436], [0.541, 6.686, 20.945], [4.042, 6.687, 20.945], [2.294, 9.532, 22.956], [2.295, 7.456, 19.24], [9.294, 6.728, 22.903], [2.14, 6.79, 14.663], [7.8, 3.548, 14.237], [0.541, 1.434, 20.954], [2.34, 2.604, 19.268], [5.775, 2.57, 19.178], [9.29, 2.847, 21.434], [3.987, 1.04, 18.723], [4.039, 1.436, 20.953], [5.794, 8.098, 21.426], [9.28, 5.361, 19.02], [4.044, 0.182, 22.536], [4.046, 9.214, 21.142], [3.818, 4.855, 17.741], [7.53, 6.449, 18.806], [0.542, 3.962, 21.143], [10.045, 9.958, 15.812], [7.812, 5.884, 15.017], [1.415, 8.514, 12.664], [1.83, 9.144, 15.218], [7.872, 9.958, 9.962], [6.072, 1.621, 14.699], [0.138, 7.464, 16.951], [2.015, 4.163, 15.447], [9.3, 4.325, 12.36], [1.029, 6.723, 12.981], [2.206, 0.085, 18.657], [1.497, 5.006, 12.253], [4.432, 1.07, 15.509], [3.62, 5.061, 13.876], [7.436, 4.994, 17.317], [8.548, 1.29, 14.984]]}, "structure_after_r2SCAN": {"cell_angstrom": [10.5, 10.5, 28.0], "elements": "O O O Si O Si O Si O O O Si Si O Si O Si O O Si O O O Si Si O O O Si Si O Si O Si O Si O Si O Si O O Si O Si O O O O Si O O O O O O O O O O Si O Si O Si O O O O O Si O O O O O Hf O Hf Hf Hf Hf O O O O Hf O O Hf O O Hf O O Hf O O Hf O O O Hf O O O O Hf O Hf Hf O O O Hf O Hf O Hf O Hf O O Hf O O O O O O O O O O Hf Hf O Hf O Hf O O Hf O O Sr O Sr Sr O O O Sr Mg O O Mg Sr O Sr", "tags": "0001011001011100000101101101110001101010100110110100101011000011010100011111211122112121222222122211211121212212221112121112222121121121221221121111111111111111", "positions_angstrom": [[5.747, 2.725, 7.383], [1.735, 3.892, 5.414], [0.318, 4.396, 7.561], [6.535, 2.766, 8.813], [6.294, 5.914, 7.243], [4.836, 2.575, 11.384], [1.763, 3.982, 9.62], [0.259, 4.372, 5.933], [9.318, 0.576, 5.152], [6.899, 8.209, 11.636], [5.131, 6.697, 5.147], [1.154, 9.45, 11.507], [0.53, 4.935, 9.071], [0.716, 2.455, 11.532], [8.843, 1.992, 5.813], [10.344, 5.91, 5.53], [7.461, 5.685, 8.345], [9.013, 8.357, 5.792], [1.593, 8.544, 7.516], [5.273, 8.287, 11.257], [6.5, 4.325, 5.192], [5.401, 8.956, 9.754], [8.698, 1.71, 12.023], [5.953, 2.95, 5.794], [1.52, 7.97, 9.027], [5.121, 6.657, 11.287], [3.918, 0.04, 8.379], [9.816, 4.921, 10.062], [6.808, 6.536, 11.285], [4.147, 8.95, 8.701], [9.634, 3.344, 5.323], [9.035, 6.769, 5.994], [1.346, 0.962, 8.185], [1.833, 3.621, 11.18], [3.285, 0.309, 13.852], [6.416, 5.857, 5.614], [0.594, 8.819, 10.071], [2.049, 9.017, 6.034], [7.159, 1.363, 9.117], [10.226, 0.905, 8.216], [7.253, 6.499, 9.725], [4.352, 7.884, 7.486], [3.193, 3.701, 6.142], [1.173, 6.441, 8.954], [6.319, 2.833, 14.093], [0.735, 9.336, 5.176], [3.013, 8.25, 9.625], [5.54, 3.252, 12.682], [9.304, 1.963, 7.382], [3.678, 0.029, 12.334], [8.743, 6.346, 7.567], [9.842, 10.011, 7.489], [7.393, 5.65, 12.408], [4.4, 3.028, 5.229], [4.402, 9.045, 12.327], [3.531, 5.275, 6.623], [5.453, 3.124, 10.016], [3.303, 3.062, 11.56], [7.236, 1.981, 5.478], [2.794, 10.474, 6.141], [9.833, 9.723, 5.889], [7.792, 6.409, 5.039], [10.062, 1.328, 11.35], [5.521, 3.746, 15.216], [3.943, 6.858, 6.249], [9.85, 0.934, 9.767], [7.516, 4.09, 8.662], [10.438, -0.105, 12.028], [2.828, 7.73, 5.436], [3.059, 2.506, 7.264], [2.815, 0.906, 7.494], [2.424, -0.047, 11.298], [1.183, 4.678, 17.508], [9.474, -0.42, 18.424], [7.605, 7.266, 16.825], [7.71, 2.018, 16.953], [0.603, 4.914, 22.199], [4.081, 1.895, 16.809], [2.333, 3.1, 16.967], [9.242, 8.641, 17.015], [2.354, 7.579, 21.094], [7.602, 4.915, 22.199], [9.316, 2.042, 19.026], [5.805, -0.455, 18.74], [7.603, 6.167, 20.615], [4.415, 9.825, 16.585], [9.352, 7.578, 21.097], [7.509, 9.819, 16.79], [7.6, 3.443, 20.811], [5.849, 2.327, 21.101], [0.601, 8.693, 20.811], [9.351, 3.767, 22.626], [7.604, -0.338, 22.205], [7.6, 0.916, 20.623], [9.778, 4.077, 15.646], [0.602, -0.338, 22.205], [5.857, 9.015, 22.626], [2.352, 3.765, 22.628], [0.647, 0.749, 18.55], [4.62, 7.082, 16.766], [7.605, 8.696, 20.808], [5.903, 7.407, 18.969], [9.26, 3.36, 17.368], [4.805, 0.967, 11.598], [5.847, 0.959, 22.577], [10.086, 5.983, 13.892], [2.35, 6.207, 22.566], [0.498, 6.222, 18.542], [5.852, 6.21, 22.568], [4.101, 4.915, 22.197], [7.591, 0.685, 18.454], [4.099, 3.442, 20.808], [9.35, 9.014, 22.629], [9.354, 0.957, 22.577], [4.194, 6.132, 18.43], [9.314, 7.436, 18.929], [5.74, 3.451, 17.35], [2.35, 0.955, 22.579], [0.781, 5.43, 15.405], [5.85, 3.769, 22.623], [5.876, 8.605, 17.268], [0.512, 2.007, 16.993], [5.863, 4.897, 18.796], [2.35, 2.324, 21.104], [0.602, 6.166, 20.613], [4.102, 6.167, 20.613], [2.355, 9.013, 22.624], [2.364, 7.001, 18.922], [9.354, 6.208, 22.571], [2.216, 6.52, 14.508], [7.836, 3.269, 14.058], [0.602, 0.915, 20.622], [2.388, 2.081, 18.936], [5.855, 2.077, 18.872], [9.35, 2.327, 21.102], [4.006, 0.55, 18.396], [4.099, 0.916, 20.621], [5.855, 7.579, 21.094], [9.356, 4.898, 18.696], [4.104, -0.338, 22.204], [4.107, 8.695, 20.81], [3.855, 4.382, 17.497], [7.597, 5.982, 18.496], [0.602, 3.442, 20.811], [10.16, 9.585, 15.619], [7.871, 5.58, 14.864], [1.47, 8.379, 12.605], [2.05, 8.846, 15.253], [7.818, 9.963, 10.053], [6.18, 1.258, 14.4], [0.206, 7.05, 16.686], [2.107, 3.804, 15.152], [9.283, 4.169, 12.245], [1.09, 6.574, 12.841], [2.226, -0.394, 18.187], [1.607, 4.859, 12.158], [4.562, 0.723, 15.251], [3.729, 4.844, 13.718], [7.497, 4.52, 17.047], [8.664, 0.931, 14.652]]}, "run_times": ["melt and quench of 2 cells with the learned potential PET-MAD, 64 runs (160 atoms): 2,063 to 6,401 s each on 4 vCPUs (AMD EPYC, Intel Xeon).", "r²SCAN relaxation, 127 runs (160 atoms): 87 to 799 s each on 16 vCPUs (AMD EPYC, Intel Xeon).", "HSE06 single point, 4 runs (160 atoms): 402 to 529 s each on 16 vCPUs (AMD EPYC)."]}